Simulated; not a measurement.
{"formula": "CsCl5", "space_group": "C2/m", "property": "relaxed structure and formation energy", "method": {"name": "r²SCAN+rVV10", "program": "dft"}, "notes": ["DFT took every step of the relaxation. No distortion of lower symmetry was looked for, except any that an order of spins or orbitals brings, so the crystal may be unstable against one.", "The hull is built from a list of measured and predicted phases of these elements, in the same method. Most of those were relaxed by a learned potential and then loosely by DFT, which in a few left the potential's cell as it was.", "A label such as Cl1 counts that element's sites, in the structure's order.", "The formation energy is relative to bcc Cs and Cl₂ molecules.", "DFT overbinds the Cl₃⁻ ion. In our test of the free ion, Cl⁻ and Cl₂ bind by 1.07 eV in CCSD(T), but by 1.50 in r²SCAN and 1.29 in HSE06. So a crystal that holds it can seem more stable than it is, by about that difference for each ion. In our tests on three salts of Br₃⁻ and I₃⁻, which are measured from the solid halogens, r²SCAN and HSE06 differed by under 0.1 eV, against 0.6 to 0.7 for those of F₃⁻.", "The gap of a halide in r²SCAN+rVV10 is typically 25 to 35% too narrow, by our tests."], "structure": {"cell": {"a": 9.228, "b": 6.572, "c": 7.313, "beta": 125.8}, "sites": [["Cs", "2a", 0, 0, 0], ["Cl", "2c", 0, 0, 0.5], ["Cl", "4i", 0.2833, 0, 0.8272], ["Cl", "4i", 0.4417, 0, 0.5841]], "relaxed_in": "r²SCAN+rVV10", "before_relaxation": {"source": "a calculated one from the Alexandria database", "space_group": "Cm", "cell": {"a": 10.511, "b": 6.124, "c": 9.24, "beta": 106.3}, "sites": [["Cs", "2a", 0, 0, 0], ["Cl", "2a", 0.2402, 0, 0.5683], ["Cl", "2a", 0.3042, 0, 0.3349], ["Cl", "2a", 0.3615, 0, 0.1246], ["Cl", "2a", 0.4456, 0, 0.749], ["Cl", "2a", 0.6436, 0, 0.9295]]}}, "values": {"formation_energy_eV_per_atom": -0.967, "energy_above_hull_meV_per_atom": 0, "cohesive_energy_eV_per_atom": 2.19, "band_gap_eV": 2.5, "gap_is_direct": false, "least_direct_gap_eV": 2.67, "density_g_per_cm3": 2.86, "volume_Å3_per_atom": 29.98, "magnetic_order": "none", "dimensions_of_bonding": 3, "is_polar": false, "nearest_neighbours_Å": {"Cl–Cl": 2.05, "Cs–Cl": 3.51}, "neighbours": {"Cs": "10 Cl at 3.51 to 3.81 Å [6 more Cl at 4.18 to 4.29 Å]", "Cl1": "2 Cl at 2.29 Å (180° apart) and 2 Cs at 3.66 Å", "Cl2": "1 Cl at 2.29 Å and 3 Cs (1 at 3.51 and 2 at 3.67 Å)", "Cl3": "1 Cl at 2.05 Å and 1 Cs at 3.81 Å"}, "lowest_mixture_of_other_formulas": [{"formula": "CsCl3", "space_group": "Pnma", "share_of_atoms": 0.667, "formation_energy_eV_per_atom": -1.332, "structure_is_by_analogy": true}, {"formula": "Cl2", "space_group": "Cmce", "share_of_atoms": 0.333, "formation_energy_eV_per_atom": -0.207, "structure_is_from": "the Materials Project"}], "energy_above_that_mixture_meV_per_atom": -10}, "notes_on_the_results": {"notes": ["The crystal's relaxation began in space group Cm with 6 atoms in the primitive cell, and ended within 0.03 Å of the higher symmetry of space group C2/m.", "Another structure of this formula, one from Alexandria in space group Cm, lies 38 meV per atom above the crystal.", "No moments survive from a start with parallel spins.", "The band gap is indirect, from the zone-boundary point k = (0.5, 0.5, −0.5) to the zone-boundary point k = (0, 0, 0.5). The least direct gap lies at a point near k = (0.79, 0, −0.31). Here k is in the reciprocal axes of the conventional cell."], "on_the_method": {"known_error": "On compounds with a large volume per atom in our tests, it missed measured formation enthalpies by 0.06 eV per atom and volumes by 1.7% on average. Its competing phases and elements may have used any of our builds. Put on one zero, their energies agreed within 0.13 meV per atom in nine of ten, but about one magnetic run in fifty ended in another state."}}, "run_times": {"relaxation_and_ground_state": ["The learned potential PET-MAD, first guess at the structure, which DFT may not use (6 atoms): 22 s on 4 vCPUs (AMD EPYC).", "r²SCAN+rVV10 single point, 2 runs (6 atoms, spin-polarised): 20 s (48 k-points) and 23 s (32 k-points) on 4 vCPUs (Intel Xeon).", "r²SCAN+rVV10 relaxation, 5 runs (6 atoms): from 12 s (36 k-points, 2 steps) to 42 s (24 k-points, 24 steps) on 4 vCPUs (Intel Xeon), summing to 2.1 min.", "r²SCAN+rVV10 relaxation, 2 runs (6 atoms, 245 k-points, 7 steps): 25 to 31 s each on 16 vCPUs (Intel Xeon).", "r²SCAN+rVV10 single point with band energies, 4 runs (6 atoms, 48 k-points): from 13 s (bands at 10 k-points) to 20 s (bands at 44 k-points) on 4 vCPUs (Intel Xeon), summing to 65 s.", "Together these used 32 vCPU-minutes."]}}